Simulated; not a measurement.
{"formula": "In2GaSn3", "space_group": "Cmmm", "property": "Bader charges", "method": {"name": "r²SCAN, with Bader's analysis of the density", "program": "our DFT code", "known_error": "In our tests on over 100 crystals, our DFT code's and VASP's mean charges of an element differed by 0.01 e in the median, and by about 0.3 e at most, in perchlorates, where our DFT code's match a calculation with all the electrons."}, "notes": ["Sites are numbered by element in the order of the structure's list, and are given only where an element's atoms differ by 0.05 e or more.", "A Bader charge is not an oxidation state: in a salt it's usually smaller, and in an alloy it also counts how the atoms share the space.", "Our own script averages the atoms' charges, and gives any maximum of the density on a bond between two like atoms of a non-metal or metalloid to those atoms.", "Electrons between the atoms, as in an electride, count as an atom's unless the density has a maximum there.", "The values leave out spin–orbit coupling.", "The remaining notes are on the crystal's structure and ground state.", "r²SCAN puts grey tin, the reference for Sn, about 0.1 eV per atom too far below white tin, the metal (against the real difference in Mehl et al., arXiv:2010.07168). So a metal's formation energy can be about 0.1 eV too high for each Sn atom, as our fit to measured intermetallics also finds, with a wide scatter. That changes its energy above the hull only where elemental Sn is a competing phase."], "structure": {"cell": {"a": 5.335, "b": 16.163, "c": 3.562}, "sites": [["In", "4i", 0, 0.3188, 0], ["Ga", "2a", 0, 0, 0], ["Sn", "2c", 0.5, 0, 0.5], ["Sn", "4j", 0, 0.1433, 0.5]], "relaxed_in": "r²SCAN", "starting_structure": "a calculated one from the Alexandria database"}, "values": {"mean_charges_e": {"In": 0.14, "Ga": -0.07, "Sn": -0.07}, "charges_of_unlike_sites_e": {"Sn1": -0.03, "Sn2": -0.09}, "mean_basin_volumes_Å3": {"In": 25.3, "Ga": 20.3, "Sn": 27.6}}, "ground_state": {"method": "r²SCAN", "program": "our DFT code", "energy_above_hull_meV_per_atom": 154, "magnetic_order": "none"}, "run_times": {"this_property": ["Our DFT code, r²SCAN single point with Bader charges (6 atoms, 560 k-points): 20 s on 4 vCPUs (AMD EPYC)."]}}